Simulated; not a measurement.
{"formula": "AmS2I2", "space_group": "P-1", "property": "magnetic ordering temperature, exchange couplings and magnons", "method": {"name": "r²SCAN+rVV10 fit to collinear orders' energies, with a classical Monte Carlo", "program": "The DFT code and UppASD 6.0.2", "known_error": "Our tests had too few crystals with such spins to give its error."}, "notes": ["These values belong to the calculated collinear order, which may well not be the real one, and another order would have others.", "The couplings are from the energies of collinear orders, with the relaxed crystal held. 16 runs were made, in cells of up to 20 atoms. The k-meshes have 64 to 125 points.", "The Curie–Weiss temperature is much rougher than an ordering temperature, and can have the wrong sign where couplings compete.", "With the same couplings, quantum spins S would have mean-field and Curie–Weiss temperatures (S + 1)/S times as large as these classical ones.", "The remaining notes are on the crystal's structure and ground state.", "Nearly all the compounds of Am from which the hull is built are copies of like elements' compounds, so a missing competing phase is likelier than usual.", "A partly filled 5f shell has several states in r²SCAN, and a calculation can end in one that is up to 0.1 eV per atom above the lowest, with another gap and another ranking of the magnetic orders. In our tests against measurement, r²SCAN bound trivalent americium too weakly, by about 0.8 eV for each Am atom, and tetravalent by 0.4. So it can make americium divalent where it really isn't.", "The ground state's moments on americium are the spins alone, without the orbital moments that spin–orbit coupling brings. In trivalent americium, the usual kind, the orbital moment cancels the spin, so americium may really have no moment.", "r²SCAN puts the filled 5f levels of americium too high and the empty ones too low, so the real gap may be much wider than r²SCAN's, as it was by 1.5 to 2 eV in our tests of three dioxides.", "r²SCAN+rVV10 can choose the wrong magnetic order, or give one to a crystal that really has none."], "caution": "Some of these results are doubtful; see the notes after them.", "structure": {"cell": {"a": 7.436, "b": 7.509, "c": 8.055, "alpha": 65.72, "beta": 61.51, "gamma": 60.56}, "sites": [["Am", "2i", 0.1482, 0.146, 0.004], ["S", "2i", 0.1555, 0.043, 0.6985], ["S", "2i", 0.3001, 0.7848, 0.8727], ["I", "2i", 0.0525, 0.4265, 0.2586], ["I", "2i", 0.4059, 0.7852, 0.2707]], "relaxed_in": "r²SCAN+rVV10", "starting_structure": "a guess, made by putting other elements into another crystal's structure, with its cell estimated from like compounds, by learned potentials and a fit to DFT's volumes"}, "values": {"neel_temperature_K": null}, "ground_state": {"method": "r²SCAN+rVV10", "program": "dft", "energy_above_hull_meV_per_atom": 56, "magnetic_order": "antiferromagnetic", "kind_of_order_is_decided_in_this_method": false}, "notes_on_the_results": {"notes": ["Because of the f moments of Am, none of the figures below is given as a value.", "They are fitted to E = −Σ J e·e over pairs of unit vectors, so a positive J favours parallel spins. There are 7 couplings, out to 7.5 Å, which take in those of longer bonds. Of the couplings, 4 are too small to tell from none, and taken as none. The fit misses the energies by 2.0 meV per spin, where those energies span 57 meV per spin. So large a misfit could hide weak couplings that matter, so the results are rough. The spins are Am 5.0 μB, by the orders' net moments. In this method it is a metal, whose couplings can reach much further than these cells show, so the fit is rougher than an insulator's. Spin–orbit coupling is left out, and the functional describes the f moments of Am badly, so what follows may be far from the truth.", "The chief couplings in meV, each with the first atom's number of such neighbours: Am–Am +28.7 (1 at 3.83 Å), +14.5 (1 at 4.55 Å), +12.6 (1 at 4.63 Å).", "All of one atom's couplings add up to: Am +55.8 meV.", "In the model this order is stable against every small turn, so no spiral, canting or other order lies lower.", "In a classical Monte Carlo (UppASD) it orders at 70 K, against 216 K in mean field. In one direction its order has next to no stiffness, since its layers or chains are hardly coupled or since couplings cancel, and a lone layer or chain of such spins never quite orders. So the Monte Carlo's figure is only an estimate: the temperature at which the order spreads across the finite sample that was simulated, or across one of its layers. Whether and where the real crystal orders would depend on its anisotropy and on quantum fluctuations, which are left out. The Curie–Weiss temperature is +216 K.", "Magnons, by UppASD's linear spin-wave theory without anisotropy: their band is 45 meV wide, and a softer mode lies below the long waves, so no speed is given for them. The higher magnons would be broadened by the electrons' spin flips.", "The remaining notes are on the crystal's structure and ground state.", "The magnetic order is undecided, since the lowest states are too close to rank with confidence."]}, "run_times": {"this_property": ["r²SCAN+rVV10 single point, 16 runs (spin-polarised): from 81 s (10 atoms, 5×5×5 k-mesh) to 4.0 min (20 atoms, 64 k-points) on 16 vCPUs, summing to 41 min.", "UppASD, classical Heisenberg Monte Carlo temperature scan with the model's ground state and spin waves (4 spins and 6 couplings per cell, supercells of some thousands of spins): 36 s on 16 vCPUs (AMD EPYC).", "Together these used 11 vCPU-hours."]}}